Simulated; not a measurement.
{"formula": "MgVSi2O6", "space_group": "C2/c", "property": "electronic permittivity and Born charges", "method": {"name": "HSE06 perturbation theory, with the ions held, on the structure from r²SCAN+U (U = 1 eV on V), in its magnetic order", "program": "dft", "known_error": "In our tests of HSE06 on 15 magnetic insulators, beside four in which it gave no value or didn't finish, the electronic permittivity was typically 6% from the measured one, and no crystal's mean error was much over 10%, except in two compounds of Eu, whose values were 20 and 51% too high."}, "notes": ["The indices and the reflectance, at normal incidence, hold well below the gap and above the vibrations, and the polarisability is by Clausius and Mossotti's relation. A single permittivity is a mean over directions, and the single index and the reflectance follow from the mean electronic permittivity. The principal indices are listed lowest first, and the birefringence is their spread.", "Tensors have x along a and y in the plane of a and b, and a Born tensor is that of the atom at its site's listed position, with a row for each direction of the field. An element's sites are numbered in the structure's order.", "The structure's stability wasn't tested in HSE06.", "The remaining notes are on the crystal's structure and ground state.", "In our tests on oxides, the gap in r²SCAN with a U missed measured ones by 0.5 eV on average, and was about as often too wide as too narrow.", "r²SCAN+U can choose the wrong magnetic order, or give one to a crystal that really has none."], "values": {"electronic_permittivity": 2.9, "refractive_index": 1.7, "principal_refractive_indices": [1.697, 1.7, 1.713], "birefringence": 0.016, "reflectance_below_the_gap": 0.068, "electronic_polarisability_Å3_per_formula_unit": 10.3, "electronic_permittivity_tensor": [[2.88, 0, -0.01], [0, 2.89, 0], [-0.01, 0, 2.93]], "born_charges_e": [{"site": "Mg", "mean": 2.12, "tensor": [[2.02, 0, 0.14], [0, 2.21, 0], [0.12, 0, 2.14]]}, {"site": "V", "mean": 1.94, "tensor": [[1.8, 0, -0.09], [0, 2.06, 0], [-0.12, 0, 1.95]]}, {"site": "Si", "mean": 3.32, "tensor": [[3.35, -0.27, -0.01], [-0.2, 3.19, -0.22], [0.03, -0.35, 3.42]]}, {"site": "O1", "mean": -1.76, "tensor": [[-1.68, 0.73, -0.01], [0.69, -2.13, 0.11], [0, 0.05, -1.46]]}, {"site": "O2", "mean": -1.74, "tensor": [[-2.04, 0.17, -0.3], [0.12, -1.42, 0.01], [-0.3, 0.06, -1.75]]}, {"site": "O3", "mean": -1.86, "tensor": [[-1.54, 0.5, 0.29], [0.43, -1.77, -0.61], [0.27, -0.6, -2.26]]}]}, "structure": {"cell": {"a": 10.124, "b": 8.864, "c": 5.326, "beta": 111.87}, "sites": [["Mg", "4e", 0, 0.237, 0.25], ["V", "4e", 0, 0.5902, 0.25], ["Si", "8f", 0.2056, 0.0898, 0.697], ["O", "8f", 0.1184, 0.2431, 0.6509], ["O", "8f", 0.1226, 0.4018, 0.1743], ["O", "8f", 0.1524, 0.0297, 0.3779]], "relaxed_in": "r²SCAN+U (U = 1 eV on V)", "starting_structure": "a calculated one from the Alexandria database"}, "ground_state": {"method": "r²SCAN+U", "program": "dft", "energy_above_hull_meV_per_atom": 21, "magnetic_order": "antiferromagnetic"}, "run_times": {"this_property": ["HSE06 single point (20 atoms, 24 k-points, spin-polarised): 45 s on 16 vCPUs (Intel Xeon).", "HSE06 DFPT permittivity and Born charges with their ground state (20 atoms, 24 k-points, further k-points of its own for the field's response, spin-polarised): 5.7 min on 32 vCPUs (Intel Xeon).", "Together these used 3.2 vCPU-hours."]}}